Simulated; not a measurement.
{"formula": "LiZnGaF6", "space_group": "P4_2nm", "property": "refractive index and optical absorption", "method": {"name": "r²SCAN by independent particles, moved to HSE06's gap, without excitons, local fields, phonons or spin–orbit coupling", "program": "dft", "known_error": "In our tests on 54 crystals with direct gaps over 1.2 eV, it missed the refractive index measured below the gap by 3% on average, while Abbe numbers were about a quarter too high, and absorption near the edge was often only half the measured."}, "notes": ["The onsets rest on HSE06's gap, which is too narrow in such halides, and leave out excitons, which lower a real edge and so take back part of that error. In our tests on five, that gap lay from 1.5 eV under the measured edge of absorption to 0.3 above it.", "The remaining notes are on the crystal's structure and ground state.", "The gap of a halide in r²SCAN is typically 25 to 35% too narrow, by our tests."], "structure": {"cell": {"a": 4.624, "c": 9.029}, "sites": [["Li", "2a", 0, 0, 0], ["Zn", "2a", 0, 0, 0.33], ["Ga", "2a", 0, 0, 0.6658], ["F", "4c", 0.1923, 0.1923, 0.8229], ["F", "4c", 0.193, 0.193, 0.5086], ["F", "4c", 0.2096, 0.2096, 0.1653]], "relaxed_in": "r²SCAN", "starting_structure": "a guess, made by putting other elements into another crystal's structure, and relaxing or resizing it with learned potentials"}, "values": {"refractive_index_at_long_wavelengths": 1.46, "electronic_permittivity": 2.12, "refractive_index_at_589_nm": 1.46, "refractive_index_at_589_nm_by_polarisation": {"across c": 1.46, "along c": 1.48}, "birefringence_at_long_wavelengths": 0.021, "birefringence_at_589_nm": 0.022, "abbe_number": 100, "onset_of_direct_absorption_at_1_per_μm_eV": 8.11, "onset_above_band_gap_eV": 0.64, "onset_of_direct_absorption_at_10_per_μm_eV": 8.87, "direct_absorption_at_589_nm_per_μm": 0, "efficiency_of_an_ideal_solar_cell_0.5_μm_thick_by_direct_absorption_percent": 0.0}, "ground_state": {"method": "r²SCAN", "program": "dft", "energy_above_hull_meV_per_atom": 0, "magnetic_order": "none"}, "notes_on_the_results": {"notes": ["Every transition is moved up by 1.79 eV, which makes the least direct gap 7.70 eV, as in HSE06. The band gap in HSE06 is 7.48 eV, and without phonons nothing is absorbed between the two.", "The transition across r²SCAN's least direct gap, at Γ, is weak: its Kane energy 2|p|²/m is 0.02 eV, as a mean over polarisations (0.03 across c and 0.00 along c). That is summed over the 2 transitions within about 0.03 eV of the lowest. The first transition at that point whose mean Kane energy is 1 eV or more lies 0.82 eV higher.", "Direct absorption that is under 1 per μm, but can still matter in a thick piece, begins at the least direct gap of 7.70 eV.", "Some polarisation reaches 1 per μm at 8.10 eV, and at 8.23 eV all of them do, a spread of 0.13 eV. By axis, it is first reached at 8.10 eV across c and 8.23 eV along c.", "Up to 15 eV, the mean ε₂, smoothed by 0.1 eV, has peaks of 1.2 at 11.1 eV, 1.2 at 12.2 eV and 1.8 at 14.5 eV."]}, "run_times": {"this_property": ["HSE06 single point with band energies (18 atoms, 32 k-points, bands at 2 k-points): 12 s on 16 vCPUs (AMD EPYC).", "r²SCAN single point with independent-particle optics (18 atoms, 100 k-points, 50-point k-mesh for the optics, 119 bands, k·p interpolation between the k-points): 47 s on 4 vCPUs (AMD EPYC).", "r²SCAN single point with independent-particle optics (18 atoms, 100 k-points, 1 k-point for the optics, 34 empty bands): 15 s on 4 vCPUs (AMD EPYC).", "Together these used 7.3 vCPU-minutes."]}}